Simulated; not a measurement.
{"material": "amorphous Zn₃₂Al₂₅In₂₅Zr₁₈ oxide", "nominal_atomic_percent": {"Al": 10.29, "In": 10.29, "O": 58.85, "Zn": 13.17, "Zr": 7.41}, "how_its_cells_were_made": "The learned potential PET-MAD-S 1.6 cooled 6 melts of about 99 atoms (starting temperature 3100 to 3700 K) at 69 to 81 K/ps, with its pressure corrected to DFT's, to 45% of their starting temperature, and then to 300 K in a few ps. VASP, in r²SCAN+rVV10 without spin, then relaxed each glass's atoms and volume at 0 K. Springs kept the hot anions from pairing. So fast a quench leaves more disorder than a real glass has, and the composition may really crystallise or unmix.", "cell": "Number 2 of 6. One cell's values scatter about the glass's.", "atoms_in_the_cell": {"Al": 10, "In": 10, "O": 59, "Zn": 13, "Zr": 8}, "structure": {"method": "A learned potential's quench, last relaxed in r²SCAN+rVV10 by our DFT code.", "cubic_cell_side_angstrom": 10.74, "positions_angstrom": {"Al": [[6.6, 5.12, 0.76], [8.85, 0.61, 1.88], [2.07, 5.27, 3.1], [4.32, 3.31, 4.33], [3.88, 6.26, 10.63], [2.78, 8.14, 1.87], [7.99, 6.48, 6.49], [0.86, 10.4, 3.42], [1.89, 9.76, 6.61], [6.81, 1.29, 4.38]], "In": [[8.67, 7.95, 0.63], [6.12, 9.45, 1.66], [9.19, 5.31, 9.26], [5.22, 6.42, 3.28], [9.51, 2.32, 9.66], [9.31, 10.64, 5.91], [0.38, 7.55, 7.34], [8.39, 8.46, 3.71], [6.5, 7.59, 8.92], [3.39, 9.03, 9.61]], "O": [[0.99, 3.19, 9.44], [1.14, 5.92, 4.42], [7.08, 9.06, 10.33], [5.05, 5.89, 1.15], [3.24, 4.83, 9.9], [9.96, 6.35, 0.2], [4.07, 9.14, 1.17], [10.19, 9.45, 4.26], [1.07, 4.91, 1.7], [10.59, 0.51, 2.19], [3.51, 2.23, 5.58], [4.8, 7.38, 5.21], [6.06, 1.73, 8.41], [7.56, 7.88, 5.54], [7.72, 1.55, 2.83], [3.16, 6.77, 2.93], [3.78, 9.99, 6.26], [3.11, 2.31, 0.24], [5.68, 0.69, 5.79], [3.14, 3.97, 3.32], [6.17, 3.57, 0.08], [5.1, 9.81, 3.72], [10.28, 8.85, 10.26], [2.15, 10.47, 0.03], [7.57, 10.35, 4.77], [5.48, 4.68, 4.61], [8.38, 1.14, 0.24], [5.2, 1.93, 3.63], [2.61, 0.56, 2.78], [9.14, 6.9, 7.77], [0.91, 3.76, 6.52], [8.52, 5.21, 5.47], [3.44, 2.77, 8.28], [9.56, 7.01, 2.67], [4.54, 7.33, 9.42], [4.01, 0.24, 9.23], [5.64, 0.61, 0.96], [0.09, 0.76, 9.71], [10.65, 9.61, 7.09], [7.42, 6.21, 10.34], [6.61, 6.05, 7.48], [1.54, 8.16, 5.71], [9.28, 3.93, 0.24], [2.04, 0.71, 7.44], [3.29, 5.47, 6.76], [8.53, 0.54, 7.94], [7.51, 4.87, 2.27], [8.95, 3.57, 8.03], [2.47, 7.31, 0.32], [1.37, 8.89, 2.54], [1.99, 8.73, 8.18], [7.67, 2.6, 5.36], [9.88, 3.83, 3.57], [1.7, 10.74, 4.98], [6.17, 9.31, 7.7], [8.3, 9.65, 1.93], [10.28, 1.66, 5.55], [0.81, 5.95, 8.64], [6.72, 7.67, 2.57]], "Zn": [[1.48, 1.89, 5.94], [7.53, 2.32, 7.32], [6.95, 10.72, 9.1], [9.88, 10.08, 8.79], [2.81, 6.8, 5.37], [6.84, 2.14, 1.12], [0.76, 7.2, 10.26], [4.63, 3.21, 9.8], [5.13, 5.74, 6.37], [0.35, 10.22, 0.63], [0.45, 7.65, 3.92], [1.88, 3.9, 0.35], [7.39, 4.22, 4.12]], "Zr": [[9.84, 3.61, 5.52], [2.11, 4.46, 8.0], [5.88, 9.2, 5.71], [9.7, 5.01, 1.95], [3.67, 0.61, 1.12], [3.8, 0.4, 4.45], [1.99, 1.35, 9.35], [4.41, 1.1, 7.39]]}}, "density": {"method": "The volume that VASP's r²SCAN+rVV10 gave after the learned potential's quench.", "known_error": "It was 4% from the measured density (root mean square) in 45 oxide glasses and dense films.", "g_per_cm3": 5.28}, "thermal_conductivity": {"method": "Calculated by the harmonic theory of Allen and Feldman, in r²SCAN+rVV10 without spin, by our plane-wave PAW DFT code. That relaxed the cell's atoms again at its volume, to 0.003 eV/Å, and found its force constants by perturbation theory, at 500 eV and Γ. They were interpolated to 4×4×4 wavevectors, with the long-ranged forces of the Born charges. A mode's diffusivity sums its couplings to the others by the heat flux, and we gave that sum's delta function a Gaussian's standard deviation of 1.1 meV, which is four spacings of the lower half of the modes. The modes have Bose–Einstein statistics, and the structure is frozen at every temperature. Anharmonicity, the long free paths of sound waves, any electrons' heat and a film's interfaces are left out.", "known_error": "It usually reads low, and it failed its check on films. For about 55 bulk oxide glasses at room temperature, it gave a median 0.8 of the measured value, and 0.65 to 1.1 for eight in ten. About a quarter of those were measured as diffusivities, which we multiplied by our own heat capacities. For 19 oxide and nitride films the median was 0.8 too, but that range was 0.5 to 1.6, and it predicted the changes between one laboratory's films no better than assuming none. In–Zn and In–Ga–Zn oxides read 0.45 to 0.75, and no oxide of Hf or Zr could be checked. Other temperatures are nearly unchecked, and the cold values can be much lower still, as Si₃N₄'s was at 100 K.", "cautions": ["Some of these results are doubtful; see the notes after them."], "at_300_k_w_per_m_k": 0.825, "along_x_y_and_z_at_300_k_w_per_m_k": [0.877, 0.809, 0.788], "by_temperature_w_per_m_k": {"100 K": 0.411, "150 K": 0.57, "200 K": 0.685, "250 K": 0.767, "300 K": 0.825, "400 K": 0.896, "500 K": 0.936, "600 K": 0.96}, "notes_on_the_results": {"cautions": ["In this cell, the Bragg reflections are near or over our limit for a glass, so there may be some crystalline order."]}}, "dielectric_response": {"method": "Perturbation theory in r²SCAN+rVV10 by our DFT code, on a shifted 2×2×2 mesh, with the ions' part from the harmonic modes at Γ. One soft mode can dominate that part in a cell.", "known_error": "These weren't themselves checked against measurements. In 356 oxide cells both constants were a median 2% above those of a method in VASP, whose static constant erred by about 25% against measured oxides. That one was 1.6 to 1.8 times too high for five of nine films with much La or Zr, and only 0.4 to 0.6 of the four highest measured constants, those of Nb₂O₅, SrTa₂O₆, LaLuO₃ and a bismuth borate.", "electronic_dielectric_constant": 3.89, "static_dielectric_constant": 14.3, "mean_born_charges_e": {"Al": 2.81, "In": 3.24, "O": -2.15, "Zn": 2.14, "Zr": 4.79}}, "run_times": ["r²SCAN+rVV10 relaxation, perturbation theory with a field and Allen–Feldman sums in our DFT code (100 atoms): 537 s on 16 vCPUs (AMD EPYC)."]}